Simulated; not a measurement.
{"material": "amorphous SiO₂/largely crystalline HfO₂ with an oxide layer of 75% Sn and 25% W", "family": "dipole layers between amorphous silica and largely crystalline hafnia", "design": {"dopant": "Sn", "codopant": "W", "share": 25}, "added_cations_1e14_per_cm2": {"Sn": 5.44, "W": 1.81}, "method": "Learned potentials made this structure. NEP89 quenched the two films, and PET-MAD relaxed them, and then, with every mass set to 25 u, melted the middle of the stack at 5000 K, held it at 3200 K for 4.5 ps, cooled it to 1400 K in 9 ps and then to 100 K, and relaxed it. r²SCAN at 500 eV (PAW, Γ point, dipole correction) then relaxed it for up to 12 steps, towards 0.12 eV/Å. Atoms tagged 0 stayed where the potentials put them, and those tagged 2 moved as one body. The undoped stacks' and crystalline oxides' values were calculated beforehand in the DFT code, with the same PAW files. A threshold shift is the vacuum step of a blank, which is the same stack with a layer of HfO₂, less this stack's.", "check_against_measurements": "This method missed its check: for six elements, differences between mean shifts were 0.32 V off, where 0.25 was allowed and predicting no change gives 0.44. That supports a large change's direction, and not its size. The other quantities are unchecked. No measured shift was compared for Sn. No measured shift was compared for W.", "limits": "There is no silicon channel, gate metal or fixed charge, and the layer was put at the interface by hand. The potentials have no explicit long-range electrostatics. PET-MAD's energies favour large dipoles more than r²SCAN's do, so it probably exaggerates differences between layers. The slab's free faces can set its gap. The melt's height is fixed by an assumed volume for each oxide, which the added thickness mostly repeats.", "note": "This is one small glass. Its step scatters from glass to glass by 0.6 to 1.2 V, depending on the layer, so only the mean of many is a prediction. A state's shares are as the DFT code divides it among the atoms, and another division would give other shares.", "zero_of_the_shifts": "The blank only adds HfO₂ to HfO₂, which should shift nothing, yet its vacuum step lies 0.26 ± 0.05 V from that of the stack with no layer, for an unknown cause. So the zero of these shifts is unsure by about that much, and those from the blank were mostly more negative than the measured ones. This layer's mean shift is negative from the blank and positive from the stack with no layer, so the calculation doesn't show which way it moves a threshold.", "threshold_shift_of_all_cells_V": {"mean": -0.111, "standard_error": 0.076, "cells": 116, "mean_from_the_stack_with_no_layer": 0.153}, "r2SCAN": {"vacuum_step_hafnia_less_silica_eV": -0.128, "slab_gap_eV": 1.213, "highest_filled_state_shares": {"O": 0.94, "Si": 0.0, "Hf": 0.06, "Sn": 0.0, "W": 0.0}, "lowest_empty_state_shares": {"O": 0.55, "Si": 0.05, "Hf": 0.01, "Sn": 0.39, "W": 0.0}, "threshold_shift_V": -1.148, "largest_force_left_eV_per_angstrom": 0.039, "dopants": {"Sn": {"effective_coordination_number": 4.82, "oxygen_bond_angstrom": 2.026, "share_of_its_oxygens_on_Si": 0.44, "share_of_its_oxygens_on_Hf": 0.59}, "W": {"effective_coordination_number": 4.15, "oxygen_bond_angstrom": 1.815, "share_of_its_oxygens_on_Si": 0.4, "share_of_its_oxygens_on_Hf": 0.6}}, "Si_O_Si_bridges": 40, "oxygens_on_one_Si": 16, "O_O_bonds": 0}, "structure_from_the_learned_potentials": {"cell_angstrom": [10.5, 10.5, 30.0], "elements": "O O O O O O Si O Si Si Si O O O O O Si Si Si O O O O O O Si Si Si O O O Si O O O O Si O O O O Si O O O O Si Si O O Si Si O O Si O O O O O Si Si Si Si O O O Si O O O Si O O Hf O O Hf Hf Hf O O O Hf O O O O Hf O O O Hf O O Hf O O O O Hf O Hf O O Hf O O O O O O Hf Hf Hf O Hf Hf O O O Hf Hf O Hf O O O Hf O Hf O O O O O O O O Hf Hf O O Hf O O Sn W O Sn O O O O O W O O O O Sn O O O Sn O O Sn O Sn", "tags": "01000110010010111010110110011101111010000110111101110000110000011010101022221112112112212212212122211122122221112211111112221112121121212122221111111111111111111111111111", "positions_angstrom": [[2.609, 7.785, 8.365], [5.973, 7.169, 12.101], [5.663, 5.964, 8.582], [4.306, 8.141, 6.417], [8.296, 1.01, 6.253], [8.506, 7.031, 12.367], [9.835, 0.028, 12.362], [8.242, 5.737, 7.577], [5.286, 4.387, 8.516], [9.695, 7.48, 13.352], [10.488, 8.053, 6.531], [6.395, 3.799, 7.506], [1.637, 3.808, 13.124], [2.153, 3.563, 5.797], [5.456, 3.719, 9.942], [10.032, 10.346, 10.775], [2.207, 4.197, 11.65], [8.825, 5.439, 6.09], [1.302, 8.272, 9.111], [3.838, 4.085, 7.854], [4.492, 1.286, 10.013], [2.702, 5.733, 11.608], [0.274, 1.742, 6.086], [6.119, 2.253, 11.9], [10.022, 8.147, 18.628], [6.728, 1.001, 6.584], [0.624, 3.317, 6.331], [2.917, 7.475, 14.368], [7.644, 6.99, 9.894], [6.356, 10.195, 10.728], [6.477, 1.127, 8.211], [5.615, 0.287, 9.369], [0.471, 6.616, 12.821], [3.033, 9.314, 18.516], [3.468, 3.172, 11.515], [6.797, 8.0, 7.601], [0.299, 3.274, 9.445], [1.538, 8.068, 6.013], [9.853, 0.628, 8.281], [2.889, 5.972, 6.341], [6.051, 10.086, 6.16], [1.752, 7.019, 11.916], [1.028, 1.857, 9.762], [4.785, 4.361, 5.437], [2.628, 8.003, 12.834], [1.078, 4.224, 10.494], [5.934, 7.517, 13.686], [0.35, 0.427, 9.519], [9.567, 6.902, 5.793], [9.206, 3.193, 9.882], [4.167, 8.222, 17.907], [7.333, 6.513, 11.412], [9.976, 4.324, 5.761], [4.895, 9.647, 8.481], [7.15, 6.618, 8.394], [6.222, 2.207, 5.6], [2.49, 4.392, 16.583], [1.174, 7.674, 10.578], [7.487, 4.775, 5.328], [0.604, 3.731, 7.885], [3.409, 4.463, 6.32], [5.507, 8.925, 7.163], [6.265, 3.812, 5.886], [4.81, 2.602, 10.874], [1.494, 9.872, 9.169], [0.049, 7.833, 8.182], [8.375, 0.865, 12.474], [2.859, 7.511, 6.781], [6.718, 8.99, 13.86], [9.984, 9.557, 6.182], [2.995, 5.782, 14.345], [9.77, 0.587, 6.674], [8.955, 3.692, 22.658], [1.962, 8.943, 22.665], [7.205, 10.357, 23.144], [3.705, 1.297, 24.672], [0.191, 4.999, 21.069], [5.599, 3.761, 20.413], [1.595, 3.266, 20.61], [5.457, 2.444, 24.246], [10.343, 2.458, 20.646], [5.6, 9.963, 19.084], [3.71, 8.988, 24.624], [9.622, 0.614, 17.145], [8.807, 0.061, 18.965], [1.958, 6.221, 22.856], [7.208, 6.548, 24.668], [8.917, 3.653, 13.173], [7.207, 5.107, 23.142], [1.958, 3.693, 22.661], [2.21, 6.998, 19.825], [5.46, 3.69, 22.659], [3.706, 10.356, 23.147], [4.819, 7.492, 19.297], [8.957, 8.941, 22.662], [0.018, 8.069, 16.502], [0.208, 6.547, 24.67], [5.456, 0.97, 22.858], [7.207, 1.298, 24.668], [8.55, 9.292, 16.431], [0.38, 4.177, 17.281], [4.005, 3.022, 14.752], [8.956, 2.444, 24.243], [3.708, 3.739, 24.618], [3.728, 4.715, 20.923], [1.959, 7.692, 24.248], [1.957, 0.971, 22.857], [0.206, 1.299, 24.67], [3.709, 6.546, 24.668], [7.466, 6.302, 17.241], [9.196, 4.53, 15.921], [0.908, 3.225, 15.345], [0.207, 10.358, 23.146], [3.707, 5.107, 23.142], [9.154, 9.0, 20.376], [7.464, 2.822, 19.572], [5.442, 2.184, 16.143], [0.29, 6.368, 19.417], [7.544, 7.773, 20.364], [0.558, 6.284, 17.293], [0.59, 9.961, 16.779], [5.458, 7.693, 24.244], [1.957, 2.444, 24.246], [0.206, 8.989, 24.621], [5.856, 8.642, 20.598], [9.528, 4.81, 18.794], [6.456, 3.967, 16.063], [8.957, 0.968, 22.856], [1.847, 8.88, 20.582], [5.455, 8.941, 22.659], [7.03, 0.916, 19.323], [5.169, 8.856, 16.776], [5.458, 6.219, 22.853], [5.94, 0.773, 14.641], [7.205, 8.99, 24.618], [2.417, 1.736, 19.8], [7.207, 3.741, 24.62], [1.696, 4.541, 18.975], [0.204, 3.74, 24.617], [0.207, 5.108, 23.143], [8.958, 7.693, 24.247], [8.958, 6.22, 22.856], [0.348, 10.151, 20.973], [8.963, 3.85, 20.472], [0.105, 7.669, 20.973], [4.168, 1.502, 17.353], [6.502, 0.248, 12.688], [7.6, 5.355, 15.851], [4.527, 7.772, 14.408], [6.727, 9.758, 15.988], [8.97, 1.353, 15.375], [6.749, 6.351, 14.488], [5.233, 1.806, 20.103], [7.261, 10.264, 21.034], [3.506, 6.864, 17.316], [2.582, 4.086, 14.848], [10.377, 2.351, 17.726], [7.194, 4.853, 21.07], [5.014, 4.436, 18.656], [9.447, 7.189, 14.912], [3.85, 0.611, 19.167], [7.154, 4.928, 11.436], [3.65, 9.894, 20.997], [9.861, 9.102, 13.096], [3.506, 5.668, 18.964], [6.844, 1.005, 17.156], [0.37, 1.103, 12.965], [8.049, 3.215, 11.505], [1.798, 7.976, 15.356], [10.031, 2.421, 14.188]]}, "structure_after_r2SCAN": {"cell_angstrom": [10.5, 10.5, 30.0], "elements": "O O O O O O Si O Si Si Si O O O O O Si Si Si O O O O O O Si Si Si O O O Si O O O O Si O O O O Si O O O O Si Si O O Si Si O O Si O O O O O Si Si Si Si O O O Si O O O Si O O Hf O O Hf Hf Hf O O O Hf O O O O Hf O O O Hf O O Hf O O O O Hf O Hf O O Hf O O O O O O Hf Hf Hf O Hf Hf O O O Hf Hf O Hf O O O Hf O Hf O O O O O O O O Hf Hf O O Hf O O Sn W O Sn O O O O O W O O O O Sn O O O Sn O O Sn O Sn", "tags": "01000110010010111010110110011101111010000110111101110000110000011010101022221112112112212212212122211122122221112211111112221112121121212122221111111111111111111111111111", "positions_angstrom": [[2.609, 7.785, 8.365], [6.16, 7.326, 12.112], [5.663, 5.964, 8.582], [4.306, 8.141, 6.417], [8.296, 1.01, 6.253], [8.72, 7.226, 12.239], [10.036, 0.316, 12.334], [8.242, 5.737, 7.577], [5.286, 4.387, 8.516], [9.851, 7.753, 13.252], [10.488, 8.053, 6.531], [6.395, 3.799, 7.506], [1.825, 4.082, 13.105], [2.153, 3.563, 5.797], [5.549, 3.756, 9.934], [10.187, 10.429, 10.775], [2.312, 4.359, 11.57], [8.825, 5.439, 6.09], [1.307, 8.337, 9.066], [3.838, 4.085, 7.854], [4.537, 1.324, 10.046], [2.773, 5.896, 11.436], [0.274, 1.742, 6.086], [6.198, 2.358, 11.89], [10.438, 8.584, 18.441], [6.728, 1.001, 6.584], [0.624, 3.317, 6.331], [3.164, 7.836, 14.151], [7.694, 6.98, 9.868], [6.452, 10.279, 10.701], [6.477, 1.127, 8.211], [5.63, 0.301, 9.372], [0.677, 6.903, 12.85], [3.595, 9.932, 18.339], [3.545, 3.303, 11.457], [6.797, 8.0, 7.601], [0.35, 3.31, 9.448], [1.538, 8.068, 6.013], [9.853, 0.628, 8.281], [2.889, 5.972, 6.341], [6.051, 10.086, 6.16], [1.892, 7.208, 11.827], [1.117, 1.904, 9.685], [4.785, 4.361, 5.437], [2.866, 8.239, 12.576], [1.137, 4.273, 10.476], [6.178, 7.833, 13.661], [0.42, 0.484, 9.466], [9.567, 6.902, 5.793], [9.276, 3.222, 9.898], [4.666, 8.786, 17.748], [7.47, 6.607, 11.429], [9.976, 4.324, 5.761], [4.895, 9.647, 8.481], [7.15, 6.618, 8.394], [6.222, 2.207, 5.6], [3.133, 4.876, 16.436], [1.154, 7.816, 10.549], [7.487, 4.775, 5.328], [0.604, 3.731, 7.885], [3.409, 4.463, 6.32], [5.507, 8.925, 7.163], [6.265, 3.812, 5.886], [4.888, 2.662, 10.875], [1.534, 9.929, 9.022], [0.049, 7.833, 8.182], [8.554, 1.17, 12.316], [2.859, 7.511, 6.781], [7.007, 9.288, 13.716], [9.984, 9.557, 6.182], [3.264, 6.146, 14.121], [9.77, 0.587, 6.674], [9.582, 4.31, 22.488], [2.589, 9.561, 22.495], [7.832, 10.975, 22.973], [4.332, 1.915, 24.502], [0.805, 5.59, 20.889], [6.239, 4.357, 20.245], [2.232, 3.863, 20.47], [6.084, 3.062, 24.076], [11.0, 3.034, 20.53], [6.206, 10.552, 18.854], [4.338, 9.606, 24.453], [10.138, 1.128, 16.951], [9.36, 0.546, 18.762], [2.585, 6.839, 22.685], [7.835, 7.166, 24.497], [9.344, 3.977, 13.019], [7.834, 5.725, 22.972], [2.585, 4.312, 22.491], [2.792, 7.594, 19.636], [6.087, 4.308, 22.489], [4.333, 10.974, 22.977], [5.376, 8.096, 19.119], [9.584, 9.559, 22.491], [0.369, 8.525, 16.387], [0.835, 7.166, 24.5], [6.082, 1.588, 22.688], [7.834, 1.916, 24.498], [9.028, 9.726, 16.194], [0.933, 4.632, 17.183], [4.59, 3.497, 14.543], [9.583, 3.063, 24.073], [4.335, 4.357, 24.447], [4.352, 5.323, 20.753], [2.586, 8.31, 24.077], [2.584, 1.589, 22.687], [0.833, 1.917, 24.5], [4.336, 7.164, 24.498], [8.212, 6.639, 17.13], [9.885, 4.907, 15.685], [1.596, 3.408, 15.357], [0.834, 10.976, 22.976], [4.334, 5.725, 22.971], [9.721, 9.551, 20.219], [8.088, 3.384, 19.433], [6.092, 2.714, 15.916], [0.891, 6.914, 19.241], [8.086, 8.374, 20.244], [1.055, 6.755, 17.09], [1.045, 10.369, 16.644], [6.085, 8.311, 24.073], [2.584, 3.062, 24.075], [0.833, 9.607, 24.451], [6.414, 9.27, 20.431], [10.151, 5.299, 18.641], [7.196, 4.403, 15.803], [9.584, 1.586, 22.685], [2.454, 9.477, 20.432], [6.082, 9.56, 22.488], [7.634, 1.492, 19.154], [5.647, 9.349, 16.566], [6.085, 6.837, 22.683], [6.426, 1.154, 14.518], [7.832, 9.608, 24.448], [3.048, 2.359, 19.609], [7.834, 4.359, 24.449], [2.313, 5.108, 18.801], [0.831, 4.358, 24.446], [0.834, 5.726, 22.973], [9.585, 8.311, 24.076], [9.585, 6.838, 22.686], [0.954, 10.727, 20.77], [9.584, 4.386, 20.344], [0.709, 8.261, 20.766], [4.835, 2.122, 17.182], [6.714, 0.444, 12.591], [8.314, 5.86, 15.641], [4.737, 8.221, 14.25], [7.21, 10.258, 15.903], [9.555, 1.814, 15.147], [6.992, 6.775, 14.554], [5.846, 2.404, 19.914], [7.848, 10.875, 20.857], [3.991, 7.431, 17.171], [3.092, 4.442, 14.759], [10.86, 2.824, 17.62], [7.831, 5.445, 20.895], [5.646, 5.061, 18.497], [9.558, 7.406, 14.813], [4.464, 1.22, 18.986], [7.276, 5.014, 11.555], [4.289, 10.494, 20.81], [9.979, 9.394, 13.115], [4.118, 6.254, 18.826], [7.505, 1.533, 16.953], [0.613, 1.404, 12.789], [8.24, 3.322, 11.587], [2.013, 8.374, 15.072], [10.655, 2.93, 14.029]]}, "run_times": ["melt and quench of 2 cells with the learned potential PET-MAD, 64 runs (170 atoms): 2,104 to 5,144 s each on 4 vCPUs (AMD EPYC, Intel Xeon).", "r²SCAN relaxation, 128 runs (170 atoms): 124 to 938 s each on 16 vCPUs (AMD EPYC, Intel Xeon).", "HSE06 single point, 3 runs (170 atoms): 432 to 1,078 s each on 16 vCPUs (AMD EPYC, Intel Xeon)."]}